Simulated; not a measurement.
{"formula": "LaSnSb2", "space_group": "C222_1", "property": "orbital make-up of the electronic states", "method": {"name": "r²SCAN+rVV10, with Löwdin's projections of the states", "program": "our DFT code", "known_error": "In our tests on 61 crystals, our DFT code and VASP agreed within 0.05 eV on a centre and 1 point on a share nine times in ten, but another choice of orbitals often changes a share by 10 to 60% of itself, and typically moves a centre by 0.1 eV, or by 0.3 for an early metal's d and 0.7 for a metal's p."}, "notes": ["Our DFT code projects the states on free atoms' orbitals, made orthogonal by Löwdin's method, and our own script averages over energy, so counts and shares are approximate.", "A shell's centre is the mean energy of the middle 80% of its filled states, over all its element's atoms, and its marks are the means around their 10% and 90% points. Its count includes its share of the bonds, so a formally empty shell has one too.", "Energies are from the Fermi level, and states are counted down to −12 eV, or −17 for La 5d, Sn 5s, Sn 5p, Sb 5s and Sb 5p. A shell may have gaps between its marks, so its centre is a mean and needn't be a level. Weight in a distant band can pull a mark far out, and the centre too.", "Densities of states are of both spins, and are converged to about 5%, except beside narrow peaks and in dips. Those at the Fermi level are averaged over about 0.1 eV, so beside a steep edge they take in its tail.", "The rest of the states lies in shells that aren't named, such as most elements' outer s, or in no orbital, as between the atoms. Most metals' empty p shells aren't projected on, so their neighbours' counts and shares take in part of that weight.", "The d shell of La is wide enough to take in part of the neighbours' states, so its weight in the filled states and at the Fermi level can be too high.", "The f shell of La is empty in the free atom, so its count is mixed in from other states, and its weight in the filled states and at the Fermi level depends much on the projection.", "These states are calculated without spin–orbit coupling, which would split Sb 5p and Sn 5p."], "structure": {"cell": {"a": 4.52, "b": 23.266, "c": 4.522}, "sites": [["La", "4b", 0, 0.1422, 0.25], ["Sn", "4a", 0.2125, 0, 0], ["Sb", "4b", 0, 0.395, 0.25], ["Sb", "4b", 0, 0.75, 0.25]], "relaxed_in": "r²SCAN+rVV10", "starting_structure": "a calculated one, made by putting other elements into a structure from the Materials Project or the Crystallography Open Database and relaxing it with the learned potential PET-OMat"}, "values": {"filled_shells": {"La 5d": {"electrons_per_atom": 2.2, "centre_eV": null, "lower_mark_eV": null, "upper_mark_eV": -0.7}, "La 4f": {"electrons_per_atom": 0.2, "centre_eV": -1.49, "lower_mark_eV": -4.8, "upper_mark_eV": -0.1}, "Sn 5s": {"electrons_per_atom": 1.5, "centre_eV": -7.38, "lower_mark_eV": -10.6, "upper_mark_eV": -2.3}, "Sn 5p": {"electrons_per_atom": 2.4, "centre_eV": null, "lower_mark_eV": null, "upper_mark_eV": -1.0}, "Sb 5s": {"electrons_per_atom": 1.6, "centre_eV": -9.21, "lower_mark_eV": -10.7, "upper_mark_eV": -5.6}, "Sb 5p": {"electrons_per_atom": 3.3, "centre_eV": -2.59, "lower_mark_eV": -5.4, "upper_mark_eV": -1.0}}, "states_at_the_fermi_level_per_eV_per_atom": 0.53, "mean_states_per_eV_per_atom_in_ranges_from_the_fermi_level": {"−1.5 to 0 eV": 0.41, "−0.3 to 0 eV": 0.65, "0 to 0.3 eV": 0.56, "0 to 1.5 eV": 0.6}, "shares_at_the_fermi_level_percent": {"Sb 5p": 34, "Sn 5p": 23, "La 5d": 20, "Sn 5s": 10, "La 4f": 6, "Sb 5s": 3, "the rest": 4}, "states_at_the_fermi_level_per_eV_per_atom_of_its_element": {"La 5d": 0.43, "La 4f": 0.12, "Sn 5s": 0.21, "Sn 5p": 0.49, "Sb 5s": 0.027, "Sb 5p": 0.37}}, "ground_state": {"method": "r²SCAN+rVV10", "program": "our DFT code", "energy_above_hull_meV_per_atom": 66, "magnetic_order": "none"}, "notes_on_the_results": {"notes": ["Part of La 5d lies far down, among the s bands, which pull its lower mark down to −8.6 eV, and can pull its centre too, which comes out at −2.79 eV, so neither is given as a value.", "Part of Sn 5p lies far down, among the s bands, which pull its lower mark down to −8.9 eV, and can pull its centre too, which comes out at −3.54 eV, so neither is given as a value.", "Within 1.5 eV of the Fermi level the density of states, per eV and atom and averaged over about 0.1 eV, is highest (0.90) at +1.45 eV. Within 1.5 eV of the Fermi level it is lowest (0.026) at −0.65 eV."]}, "run_times": {"this_property": ["Our DFT code, r²SCAN+rVV10 single point with density of states (8 atoms, 8×8×8 k-mesh, 15×15×15 k-mesh for the density of states): 92 s on 16 vCPUs (AMD EPYC)."]}}